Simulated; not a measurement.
{"formula": "ZnAlSn2As4", "space_group": "I-42m", "property": "Mössbauer parameters", "of": {"nucleus": "119Sn"}, "method": {"name": "r²SCAN+rVV10", "program": "dft", "known_error": "In our tests its isomer shifts missed 27 measured ones by 0.12 mm/s on average, and its splittings were typically a quarter off, and too large for tin(II)."}, "notes": ["The parameters are for atoms at rest. Velocities are for the γ ray of 23.87 keV. The splitting has the sign of eQVzz, for the excited level's tabulated quadrupole moment Q of −132 mb (Stone, IAEA, INDC(NDS)-0833, 2021).", "The isomer shift is against CaSnO₃ or SnO₂, from the density at the nucleus by a straight line that is fitted to the measured shifts of 27 sites. How well it ranks similar crystals hasn't been tested.", "Spin–orbit coupling is left out, which can move the gradients at and beside Sn. In our tests it moved some heavy elements' by next to nothing, and Bi's in Bi₂Se₃ by over half."], "structure": {"cell": {"a": 5.948, "c": 11.697}, "sites": [["Zn", "2a", 0, 0, 0], ["Al", "2b", 0, 0, 0.5], ["Sn", "4d", 0, 0.5, 0.25], ["As", "8i", 0.2496, 0.2496, 0.3893]], "relaxed_in": "r²SCAN+rVV10", "starting_structure": "a calculated one from the Alexandria database"}, "values": {"sites": {"Sn": {"isomer_shift_mm_per_s": 2.24, "quadrupole_splitting_mm_per_s": 0.22, "Vzz_1e21_V_per_m2": -2.61, "asymmetry": 0.0, "Vzz_axis": "along c"}}}, "ground_state": {"method": "r²SCAN+rVV10", "program": "dft", "energy_above_hull_meV_per_atom": 90, "magnetic_order": "none"}, "notes_on_the_results": {"notes": ["By Löwdin's projections, Sn's valence shell holds 1.44 s and 2.18 p electrons, of which the p orbital along the axis of Vzz holds 0.74 electrons, and the two across it 0.72 each on average. These counts move charge from anions to cations, so they compare only between sites with like neighbours, and to about 0.03 electron. In our tests an imbalance of under 0.2 electron followed the gradient poorly. In a few test crystals an s electron was worth about +3.6 mm/s of shift, and a p electron −0.4.", "The remaining notes are on the crystal's structure and ground state.", "The crystal's relaxation began in space group Fmm2 with 8 atoms in the primitive cell, and ended within 0.03 Å of the higher symmetry of space group I-42m."]}, "run_times": {"this_property": ["r²SCAN+rVV10 single point with electric field gradients, 2 runs (8 atoms): 22 s (972 k-points) and 38 s (2,025 k-points) on 16 vCPUs (AMD EPYC).", "r²SCAN+rVV10 single point (8 atoms, 432 k-points): 19 s on 16 vCPUs (AMD EPYC).", "Together these used 21 vCPU-minutes."]}}